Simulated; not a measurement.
{"formula": "KNbO3", "space_group": "Pm-3m", "property": "relaxed structure and ground state", "method": {"name": "optB88-vdW", "program": "VASP 6.6.1", "in_general": "The crystal is relaxed with density functional theory in VASP, a plane-wave PAW code, using optB88-vdW, a nonlocal van der Waals functional, with spin. DFT starts from a learned potential's guess (PET-MAD or PET-OMat) where that lies near the starting structure, and from the starting structure too where the guess goes far. A few collinear magnetic orders are tried wherever a moment survives, and the relaxation keeps the starting symmetry unless such an order lowers it. All this is at 0 K, for perfectly ordered crystals, without zero-point energy, spin–orbit coupling or a Hubbard U. VASP gives the energies, forces and stresses, and our own optimiser moves the atoms and the cell, with the stress corrected for the finite cutoff."}, "values": {"volume_Å3_per_atom": 12.94, "density_g_per_cm3": 4.62, "formation_energy_eV_per_atom": -2.821, "band_gap_eV": 1.56, "least_direct_gap_eV": 2.22, "magnetic_order": "none"}, "structure": {"cell": {"a": 4.015}, "sites": [["K", "1a", 0, 0, 0], ["Nb", "1b", 0.5, 0.5, 0.5], ["O", "3c", 0, 0.5, 0.5]], "relaxed_in": "optB88-vdW", "starting_structure": "a calculated one from the Materials Project", "before_relaxation": {"space_group": "Pm-3m", "cell": {"a": 4.09}, "sites": [["K", "1a", 0, 0, 0], ["Nb", "1b", 0.5, 0.5, 0.5], ["O", "3c", 0, 0.5, 0.5]]}}, "measured": ["Measured at an unlisted temperature, in space group Amm2: a = 3.971 Å, b = 5.697 Å and c = 5.720 Å (Katz and Megaw, Acta Crystallographica, 1967; COD 2310011). The relaxed volume is the same. The relaxed crystal is more symmetric than the measured one: its cell's shape differs by strains of up to 1.1%, and its atoms are displaced by up to 0.12 Å."], "notes_on_the_results": {"notes": ["Relaxed KNbO₃: space group Pm-3m, 5 atoms in the primitive cell, 12.94 Å³ per atom, 4.62 g/cm³", "Neighbours: K has 12 O at 2.84 Å [KO₁₂ cuboctahedron]. Nb has 6 O at 2.01 Å [NbO₆ octahedron]. O has 2 Nb at 2.01 Å (180° apart) and 4 K at 2.84 Å. The shortest K–Nb distance is 3.48 Å.", "Formation energy: −2.821 eV per atom, from bcc K (space group Im-3m), bcc Nb (space group Im-3m) and O₂ molecules.", "Magnetism: no moments survive from a start with parallel spins.", "Band gap (optB88-vdW): 1.56 eV, indirect, from R to Γ. The least direct gap is 2.22 eV, at Γ."]}, "run_times": {"this_calculation": ["The learned potential PET-MAD, first guess at the structure, which DFT may not use (5 atoms): 11 s on 4 vCPUs (AMD EPYC).", "VASP, optB88-vdW single point, 2 runs (5 atoms): 23 s (500 k-points) and 35 s (5×5×5 k-mesh, spin-polarised, light settings) on 16 vCPUs (Intel Xeon).", "The learned potential PET-OMat, finite-difference Hessian to precondition DFT's relaxation (5 atoms): 10 s on 4 vCPUs (AMD EPYC).", "VASP, optB88-vdW relaxation (5 atoms, 5×5×5 k-mesh, 2 steps): 26 s on 16 vCPUs (AMD EPYC).", "VASP, optB88-vdW single point with band energies (5 atoms, 128 k-points, bands at 49 k-points): 25 s on 16 vCPUs (Intel Xeon).", "Together these used 30 vCPU-minutes."]}}